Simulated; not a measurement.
{"formula": "NiRhO4", "space_group": "P2/m", "property": "band gap", "method": {"name": "HSE06, without phonons or spin–orbit coupling", "program": "dft", "known_error": "In our tests HSE06 and r²SCAN disagreed on which magnets are half-metals, as on Co₂MnSi and Co₂FeSi, and we have no test of one spin's gap against measurement."}, "notes": ["HSE06 exaggerates a metal's splitting of the spins, and can make a half-metal of one that really has no such gap, or no moments.", "The calculation keeps the crystal's symmetry, so it could miss a gap that needs orbitals or charges to order, or atoms to pair.", "Spin–orbit coupling, which is left out, can open a gap in a partly filled 4d or 5d shell.", "An atomic sphere holds only a third to three quarters of a 4d or 5d ion's spin.", "The remaining notes are on the crystal's structure and ground state.", "r²SCAN+U can choose the wrong magnetic order, or give one to a crystal that really has none."], "caution": "Some of these results are doubtful; see the notes after them.", "structure": {"cell": {"a": 4.331, "b": 3.024, "c": 4.473, "beta": 90.46}, "sites": [["Ni", "1a", 0, 0, 0], ["Rh", "1h", 0.5, 0.5, 0.5], ["O", "2m", 0.2788, 0, 0.6755], ["O", "2n", 0.2169, 0.5, 0.176]], "relaxed_in": "r²SCAN+U (U = 2.4 eV on Ni)", "starting_structure": "a calculated one from the Open Quantum Materials Database"}, "values": {"band_gap_eV": 0.0, "gap_of_one_spin_eV": 1.77, "sizes_of_the_largest_moments_within_atomic_spheres_μB": {"Ni": 0.83, "Rh": 0.71, "O": 0.26}}, "ground_state": {"method": "r²SCAN+U", "program": "dft", "energy_above_hull_meV_per_atom": 91, "band_gap_eV": 0.0, "magnetic_order": "ferrimagnetic"}, "notes_on_the_results": {"notes": ["Those differ slightly, which adds to the error of any difference between the runs, and can by itself fail a check.", "It is a half-metal in HSE06: the majority spin has a gap of 1.77 eV, with the Fermi level about 0.4 eV above the gap's lower edge.", "In r²SCAN+U it isn't a half-metal.", "HSE06's run for the gap ends with other moments than the ground state's: the net moment per formula unit goes from 0.26 to 1.00 μB.", "The remaining notes are on the crystal's structure and ground state.", "The crystal comes out as a metal with its U, which suits insulators: a U favours moments, and an order of charges or orbitals that would open a gap can be missed.", "The ground state leaves out spin–orbit coupling, which is strong on Rh, and can change or remove the moments, and with them the order and any gap."]}, "run_times": {"this_property": ["HSE06 single point with band energies, 2 runs (6 atoms, 250 k-points, bands at 11 k-points, spin-polarised): 39 to 50 s each on 16 vCPUs (Intel Xeon).", "PBEsol+U single point, 5 runs (6 atoms, 48 k-points, spin-polarised): 5 to 12 s each on 4 vCPUs (Intel Xeon), summing to 37 s.", "PBEsol+U search for the lowest filling of the orbitals (6 atoms, 48 k-points, spin-polarised, light settings): 25 s on 4 vCPUs (Intel Xeon).", "PBEsol+U single point (6 atoms, 48 k-points, spin-polarised): 10 s on 4 vCPUs (Intel Xeon).", "Together these used 29 vCPU-minutes."]}}